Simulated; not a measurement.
{"formula": "Ba2LaGaSe5", "space_group": "Cmc2_1", "property": "spin–orbit splittings at the band edges", "method": {"name": "r²SCAN with spin–orbit coupling", "program": "dft", "known_error": "In our tests on 11 semiconductors with no atom heavier than tellurium, r²SCAN's split-off energies were typically 5% under the measured ones (in Carrier and Wei, arXiv:cond-mat/0403409), while its gaps are usually too narrow, and its spin splittings have had only one test against measurement (Sakano et al., arXiv:1205.3005)."}, "notes": ["The bands, and so the gap, were made self-consistent with spin–orbit coupling, with no atom moved.", "The remaining notes are on the crystal's structure and ground state.", "The gap in r²SCAN+rVV10 is typically 20 to 30% too narrow, by our tests."], "caution": "The crystal's structure or ground state is in some doubt; see the notes after the results.", "values": {"r²SCAN_gap_without_the_coupling_eV": 1.28, "r²SCAN_gap_with_the_coupling_eV": 1.2, "valence_top_at": "Γ", "conduction_bottom_at": "Γ", "valence_spin_splitting_meV": 0, "valence_spin_splitting_coefficient_α_eV_Å": 0.09, "conduction_spin_splitting_meV": 0, "conduction_spin_splitting_coefficient_α_eV_Å": 0.08}, "structure": {"cell": {"a": 4.285, "b": 18.936, "c": 13.461}, "sites": [["Ba", "4a", 0, 0.1187, 0], ["Ba", "4a", 0, 0.1243, 0.3495], ["La", "4a", 0, 0.1984, 0.6552], ["Ga", "4a", 0, 0.4457, 0.2691], ["Se", "4a", 0, 0.0322, 0.6711], ["Se", "4a", 0, 0.2987, 0.006], ["Se", "4a", 0, 0.3201, 0.3156], ["Se", "4a", 0, 0.3503, 0.6738], ["Se", "4a", 0, 0.4957, 0.9228]], "relaxed_in": "r²SCAN+rVV10", "starting_structure": "a guess, made by putting other elements into a known structure and scaling its cell"}, "ground_state": {"method": "r²SCAN+rVV10", "program": "dft", "energy_above_hull_meV_per_atom": 28, "magnetic_order": "none"}, "notes_on_the_results": {"notes": ["Without the coupling, neither edge is a threefold level that lies clear of the other bands, so no split-off energy is given.", "Spins at the valence edge: the band's two branches lie within 1 meV of each other. Near Γ they part by 2αk, with a linear coefficient α of 0.09 eV Å along [0 1 0], under 0.05 along [1 0 0], and next to nothing at right angles to both. The spins keep mostly to one axis, along [1 0 0]. Their component along it makes up 93% of their squared length, with each direction of k weighted by its splitting squared. Rashba's pattern makes up 24% of the spins' squared length, with the same weights.", "Spins at the conduction edge: the band's two branches lie within 1 meV of each other. Near Γ they part by 2αk, with a linear coefficient α of 0.08 eV Å along [1 0 0] and next to nothing across it. The spins keep mostly to one axis, along [0 1 0]. Their component along it makes up 96% of their squared length, with each direction of k weighted by its splitting squared. Rashba's pattern makes up 70% of the spins' squared length, with the same weights.", "The remaining notes are on the crystal's structure and ground state.", "The crystal's relaxation moved far from the starting structure.", "The crystal lies 28 meV per atom above another structure of this formula, one from OQMD in space group Pnma."]}, "run_times": {"this_property": ["r²SCAN single point, 2 runs (18 atoms): 33 s (20 k-points) and 99 s (80 k-points) on 4 vCPUs (Intel Xeon).", "r²SCAN single point with band energies (18 atoms, 20 k-points, bands at 54 k-points): 33 s on 16 vCPUs (Intel Xeon).", "r²SCAN single point with band energies (18 atoms, 20 k-points, bands at 5 k-points): 45 s on 4 vCPUs (Intel Xeon).", "r²SCAN+SOC single point with band energies (18 atoms, 20 k-points, with a search for the band edges over many further k-points): 5.4 min on 16 vCPUs (Intel Xeon).", "Together these used 1.8 vCPU-hours."]}}